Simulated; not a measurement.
{"material": "amorphous Si₀.₉Lu₀.₁O₁.₉₅ on GaN", "family": "amorphous insulators on GaN and silicon carbide", "design": {"channel": "GaN", "host": "Si", "guest": "Lu", "share": 0.1, "nitrogen": 0}, "what": "one cell of amorphous Si₀.₉Lu₀.₁O₁.₉₅", "formula": "Lu4O76Si35", "method": "Quenched from the melt with the learned potential PET-MAD, which also gave the vibrations, and relaxed with its cell in r²SCAN (our DFT code). The gap with vibrations is from one snapshot, so its difference from the gap at rest is noisy. A gap is at Γ. It passes over one filled level for every 20 anions, and up to as many empty ones that are spread over fewer than ten atoms. The optical permittivity is from r²SCAN in VASP.", "check_against_measurements": {"summary": "Barriers for holes were compared with 18 photoemission values from three groups, mostly of simple oxides on GaN. A change of insulator within one group's values was 0.63 eV off, against 1.03 eV for predicting no change, but among the metal oxides alone it was hardly better than predicting no change. Barriers for electrons failed the same check (1.6 eV off, no better than no change), and oxynitrides, the interface's own dipole and the other properties are unchecked.", "properties": {"barrier for holes": {"bar": "missed, with an error in a change of 0.63 eV, where 0.5 was allowed and predicting no change gives 1.03", "least_change_taken_as_resolved": "0.65 eV"}}, "failed": {"barrier for electrons": "an error in a change of 1.63 eV, against a bar of 0.50 and 1.60 for predicting no change"}}, "known_limit": "Against 12 measured cases on GaN and SiC, ten of this method's conduction edges were within about 0.8 eV, as often high as low. MgO's was about 3 eV too low, and that of an oxide of Al and Ti 1.5 eV too high. So a change in the barrier for electrons between insulators was no better than predicting none.", "caveats": ["By our own rule, a cell is partly crystallised if its cations' strongest Bragg peak is over half a perfect crystal's. Glassy ones have 0.15 to 0.4 of it, and some lie between.", "The hybrid's gaps of these glasses can miss those of real films by about 2 eV either way. Silica's is 9.9 eV against a measured 8.9 (Afanas'ev and Stesmans, 2000), and MgO's barriers on GaN are 2.3 eV for holes and 0.1 for electrons, against a measured 1.2 and 2.8 (Supardan and colleagues, 2019)."], "quench_ps": 13.8, "partly_crystallised": false, "density_g_cm3": 2.824, "optical_permittivity_zz": 2.248, "gap_ev": {"r2scan": 5.05, "hse06": 6.194, "dielectric_dependent_pbe0": 8.941, "dielectric_dependent_pbe0_with_vibrations": 8.684}, "cations": {"Lu": {"anions_around": 6.25, "median_bond_angstrom": 2.236}, "Si": {"anions_around": 4.029, "median_bond_angstrom": 1.623}}, "largest_force_left_ev_angstrom": 0.052, "structure_from_learned_potential": {"lattice_angstrom": [[11.926, 0.0, 0.0], [0.0, 11.926, 0.0], [0.0, 0.0, 11.926]], "sites_fractional": [["O", 0.9208, 0.6917, 0.7935], ["Si", 0.9039, 0.0593, 0.968], ["Si", 0.1546, 0.4629, 0.8722], ["O", 0.2836, 0.0189, 0.3161], ["O", 0.6886, 0.6544, 0.4226], ["O", 0.7657, 0.6868, 0.6561], ["O", 0.3793, 0.8252, 0.2966], ["Si", 0.1028, 0.7971, 0.0691], ["O", 0.7955, 0.4265, 0.0955], ["O", 0.9431, 0.6994, 0.5628], ["O", 0.7979, 0.9687, 0.9592], ["O", 0.7629, 0.1305, 0.7111], ["O", 0.2955, 0.3944, 0.1702], ["O", 0.7754, 0.82, 0.1041], ["O", 0.41, 0.9705, 0.1343], ["Si", 0.5641, 0.3704, 0.536], ["O", 0.2205, 0.336, 0.5389], ["O", 0.3232, 0.7091, 0.7037], ["O", 0.9301, 0.5039, 0.6694], ["O", 0.8924, 0.9538, 0.7383], ["Si", 0.8284, 0.3505, 0.2019], ["Si", 0.9912, 0.8166, 0.313], ["Si", 0.9699, 0.1481, 0.2034], ["O", 0.6621, 0.5207, 0.8005], ["Si", 0.8886, 0.6318, 0.6721], ["O", 0.136, 0.1534, 0.4452], ["Si", 0.3239, 0.1525, 0.9527], ["Si", 0.5891, 0.5709, 0.3903], ["Si", 0.3582, 0.3368, 0.2771], ["O", 0.8618, 0.7649, 0.3138], ["O", 0.27, 0.6343, 0.2879], ["O", 0.1683, 0.8669, 0.8373], ["O", 0.1013, 0.1268, 0.2309], ["O", 0.8869, 0.3106, 0.7554], ["O", 0.8632, 0.5934, 0.9804], ["Lu", 0.2914, 0.7473, 0.8679], ["O", 0.3973, 0.8571, 0.9404], ["O", 0.0147, 0.308, 0.5804], ["O", 0.8752, 0.0592, 0.5327], ["Si", 0.7127, 0.9338, 0.0613], ["O", 0.6159, 0.299, 0.4324], ["Si", 0.9839, 0.3778, 0.6932], ["O", 0.0527, 0.5131, 0.2174], ["O", 0.3045, 0.2092, 0.0789], ["Lu", 0.7762, 0.8264, 0.783], ["O", 0.4384, 0.0791, 0.9492], ["O", 0.2244, 0.0751, 0.9069], ["O", 0.7611, 0.6233, 0.1835], ["Si", 0.6186, 0.3945, 0.774], ["Si", 0.0537, 0.6549, 0.4901], ["Si", 0.9669, 0.651, 0.9181], ["Lu", 0.7702, 0.7798, 0.4989], ["O", 0.6414, 0.3589, 0.6451], ["O", 0.4375, 0.3283, 0.561], ["O", 0.1535, 0.6426, 0.5762], ["Si", 0.3339, 0.4044, 0.5166], ["O", 0.8939, 0.1309, 0.3167], ["Si", 0.6077, 0.6156, 0.8858], ["Si", 0.8162, 0.0187, 0.6505], ["O", 0.6232, 0.4747, 0.2986], ["O", 0.4846, 0.3987, 0.7983], ["O", 0.0732, 0.5708, 0.8957], ["O", 0.3397, 0.719, 0.4829], ["O", 0.1461, 0.9224, 0.0464], ["O", 0.7434, 0.9745, 0.3868], ["Si", 0.6464, 0.9556, 0.2892], ["Si", 0.8703, 0.0303, 0.4016], ["O", 0.6864, 0.2981, 0.8427], ["O", 0.0723, 0.3454, 0.369], ["O", 0.8505, 0.1724, 0.9172], ["O", 0.4692, 0.6035, 0.8788], ["O", 0.3309, 0.521, 0.582], ["Si", 0.7591, 0.7515, 0.2202], ["O", 0.3169, 0.2772, 0.8972], ["Si", 0.2016, 0.1282, 0.3248], ["O", 0.0157, 0.0244, 0.9052], ["Si", 0.1095, 0.2833, 0.4843], ["O", 0.0458, 0.8038, 0.1929], ["O", 0.0712, 0.752, 0.3989], ["Si", 0.1404, 0.9701, 0.9165], ["O", 0.2778, 0.5113, 0.833], ["O", 0.3518, 0.4235, 0.3819], ["O", 0.0113, 0.5408, 0.4347], ["O", 0.9988, 0.763, 0.985], ["O", 0.4882, 0.3059, 0.2492], ["Si", 0.3951, 0.9544, 0.2672], ["O", 0.6528, 0.8178, 0.2772], ["O", 0.4853, 0.6385, 0.3385], ["Si", 0.6092, 0.3396, 0.302], ["O", 0.5201, 0.9926, 0.3203], ["Si", 0.004, 0.457, 0.3276], ["O", 0.9326, 0.2719, 0.1632], ["O", 0.5908, 0.9269, 0.0076], ["O", 0.1775, 0.4092, 0.9971], ["O", 0.3969, 0.4385, 0.0027], ["O", 0.9658, 0.9376, 0.3691], ["Si", 0.4565, 0.9549, 0.0062], ["Si", 0.2997, 0.341, 0.0301], ["Si", 0.4071, 0.4801, 0.874], ["Si", 0.795, 0.2248, 0.8048], ["O", 0.7258, 0.9145, 0.6215], ["Lu", 0.2055, 0.5544, 0.1546], ["O", 0.5564, 0.5021, 0.5035], ["O", 0.6444, 0.5685, 0.0093], ["O", 0.2892, 0.2291, 0.3142], ["O", 0.0928, 0.3916, 0.7751], ["O", 0.9301, 0.0663, 0.1022], ["O", 0.7138, 0.284, 0.2357], ["Si", 0.3656, 0.7019, 0.3508], ["Si", 0.2914, 0.6516, 0.5901], ["O", 0.6513, 0.7386, 0.8657], ["O", 0.1979, 0.7025, 0.0478], ["Si", 0.7651, 0.5536, 0.0663], ["O", 0.6966, 0.0106, 0.1745], ["O", 0.8732, 0.4219, 0.3088]]}, "structure_after_r2scan": {"lattice_angstrom": [[11.775, 0.36, -0.038], [0.36, 12.102, -0.318], [-0.038, -0.318, 11.981]], "sites_fractional": [["O", 0.9, 0.6958, 0.8006], ["Si", 0.8971, 0.0602, 0.9773], ["Si", 0.1511, 0.4661, 0.8672], ["O", 0.2868, 0.023, 0.3232], ["O", 0.7018, 0.6453, 0.4152], ["O", 0.7504, 0.692, 0.652], ["O", 0.3884, 0.8294, 0.3048], ["Si", 0.1042, 0.7904, 0.071], ["O", 0.8065, 0.4314, 0.0926], ["O", 0.9363, 0.6982, 0.5755], ["O", 0.7901, 0.9771, 0.9688], ["O", 0.7754, 0.1249, 0.7115], ["O", 0.2967, 0.3944, 0.1599], ["O", 0.7809, 0.8261, 0.1111], ["O", 0.4169, 0.9649, 0.143], ["Si", 0.5746, 0.3704, 0.5256], ["O", 0.2212, 0.3603, 0.5352], ["O", 0.3354, 0.7109, 0.7042], ["O", 0.9144, 0.5047, 0.6765], ["O", 0.8822, 0.9302, 0.738], ["Si", 0.8335, 0.3594, 0.1997], ["Si", 0.9977, 0.812, 0.3151], ["Si", 0.9699, 0.1503, 0.2133], ["O", 0.6582, 0.5114, 0.7924], ["Si", 0.8747, 0.6342, 0.677], ["O", 0.1488, 0.1699, 0.447], ["Si", 0.3142, 0.14, 0.9523], ["Si", 0.597, 0.5691, 0.3932], ["Si", 0.3582, 0.3338, 0.2649], ["O", 0.8687, 0.7638, 0.3144], ["O", 0.2789, 0.6456, 0.2824], ["O", 0.1663, 0.853, 0.8456], ["O", 0.1041, 0.1251, 0.2345], ["O", 0.8906, 0.3054, 0.7558], ["O", 0.8648, 0.5944, 0.9827], ["Lu", 0.2967, 0.7334, 0.8717], ["O", 0.396, 0.8438, 0.9523], ["O", 0.0136, 0.3182, 0.5765], ["O", 0.8886, 0.0368, 0.5369], ["Si", 0.7106, 0.9359, 0.067], ["O", 0.6261, 0.2996, 0.4172], ["Si", 0.9765, 0.3798, 0.6946], ["O", 0.0559, 0.5184, 0.2244], ["O", 0.2973, 0.2098, 0.0741], ["Lu", 0.7443, 0.8325, 0.7789], ["O", 0.431, 0.0616, 0.9531], ["O", 0.2132, 0.0623, 0.9177], ["O", 0.7564, 0.6314, 0.18], ["Si", 0.6197, 0.3865, 0.7641], ["Si", 0.0516, 0.6597, 0.5016], ["Si", 0.9586, 0.657, 0.9191], ["Lu", 0.7668, 0.7765, 0.4958], ["O", 0.6478, 0.3461, 0.6361], ["O", 0.4448, 0.3382, 0.5435], ["O", 0.1538, 0.6496, 0.5874], ["Si", 0.3368, 0.4157, 0.5038], ["O", 0.8997, 0.1382, 0.3305], ["Si", 0.6042, 0.6071, 0.8828], ["Si", 0.8189, 0.0062, 0.6496], ["O", 0.6146, 0.4743, 0.2915], ["O", 0.4832, 0.3921, 0.785], ["O", 0.0689, 0.5775, 0.8864], ["O", 0.3216, 0.7365, 0.4848], ["O", 0.1411, 0.9141, 0.0552], ["O", 0.7468, 0.9934, 0.3861], ["Si", 0.6467, 0.9653, 0.2968], ["Si", 0.8774, 0.0329, 0.4024], ["O", 0.6875, 0.296, 0.8379], ["O", 0.0724, 0.3517, 0.3672], ["O", 0.8521, 0.1728, 0.9203], ["O", 0.4638, 0.5925, 0.8834], ["O", 0.3429, 0.5356, 0.5636], ["Si", 0.7637, 0.7572, 0.2216], ["O", 0.3099, 0.2571, 0.8903], ["Si", 0.2071, 0.1361, 0.3247], ["O", 0.0065, 0.0105, 0.9124], ["Si", 0.1135, 0.2992, 0.4834], ["O", 0.0617, 0.784, 0.1999], ["O", 0.0648, 0.7559, 0.416], ["Si", 0.1351, 0.958, 0.9262], ["O", 0.2751, 0.5068, 0.8278], ["O", 0.3474, 0.4252, 0.369], ["O", 0.0149, 0.5472, 0.4405], ["O", 0.9929, 0.7639, 0.993], ["O", 0.4917, 0.301, 0.2382], ["Si", 0.3997, 0.9547, 0.2751], ["O", 0.6598, 0.8276, 0.2887], ["O", 0.4881, 0.6461, 0.3627], ["Si", 0.6112, 0.3405, 0.2902], ["O", 0.5182, 0.9997, 0.3335], ["Si", 0.0044, 0.465, 0.3296], ["O", 0.941, 0.2734, 0.1721], ["O", 0.5926, 0.9156, 0.0058], ["O", 0.1757, 0.4133, 0.9886], ["O", 0.3971, 0.4213, 0.99], ["O", 0.9712, 0.9409, 0.3488], ["Si", 0.4547, 0.9437, 0.0126], ["Si", 0.2969, 0.3345, 0.0189], ["Si", 0.406, 0.4717, 0.8692], ["Si", 0.8029, 0.2218, 0.8049], ["O", 0.7162, 0.9203, 0.6133], ["Lu", 0.2065, 0.5575, 0.157], ["O", 0.5774, 0.5009, 0.5043], ["O", 0.6458, 0.5648, 0.0042], ["O", 0.2927, 0.2302, 0.3014], ["O", 0.089, 0.3923, 0.7727], ["O", 0.9229, 0.071, 0.1113], ["O", 0.7215, 0.2913, 0.2208], ["Si", 0.3658, 0.7124, 0.3573], ["Si", 0.2931, 0.6624, 0.5885], ["O", 0.641, 0.7267, 0.8611], ["O", 0.2015, 0.6931, 0.0416], ["Si", 0.7677, 0.5554, 0.0643], ["O", 0.6826, 0.0142, 0.1792], ["O", 0.872, 0.4365, 0.3071]]}, "run_times": ["r²SCAN and HSE06 on the channel's crystal in our DFT code (4 atoms): 11 s on 16 vCPUs (Intel Xeon).", "melt, quench and vibrations of the glass with PET-MAD, 6 runs (115 atoms): 2,272 to 2,447 s each on 4 vCPUs (AMD EPYC).", "r²SCAN relaxation of the glass in our DFT code, 6 runs (115 atoms): 280 to 426 s each on 16 vCPUs (AMD EPYC, Intel Xeon).", "levels of the glass in our DFT code, once with HSE06 and twice with dielectric-dependent PBE0, 6 runs (115 atoms): 407 to 612 s each on 16 vCPUs (AMD EPYC, Intel Xeon).", "melt and quench of the insulator on the channel with PET-MAD, 10 runs (295 atoms): 1,513 to 5,399 s each on 16 vCPUs (AMD EPYC).", "r²SCAN relaxation of the stack in our DFT code, 10 runs (385 atoms): 357 to 681 s each on 16 vCPUs (AMD EPYC, Intel Xeon)."]}